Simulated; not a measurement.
{"material": "amorphous Zn₆₄In₂₂Zr₁₄ oxide", "family": "amorphous oxide semiconductors", "design": {"base": "Zn", "second": "Zr", "second_percent": 14, "third": "In", "third_percent": 22, "fourth": null, "fourth_percent": 0}, "nominal_atomic_percent": {"In": 9.78, "O": 55.56, "Zn": 28.44, "Zr": 6.22}, "method": "One cell of this glass, which learned potentials quenched from the melt and DFT then relaxed. One cell's values scatter about the glass's. Springs kept the hot anions from pairing. So fast a quench leaves more disorder than a real glass has, and the composition may really crystallise or unmix. VASP then calculated the cells in r²SCAN+rVV10 at one k-point, without spin. A cell counts as relaxed if no force is over 0.15 eV/Å. A learned potential proposes how the ions follow a strain or a field, and directions in which it slides are pinned. That can leave one cell's modulus a fifth too high. The moduli are Voigt's averages, an upper bound. Neighbours are counted within 1.32 times the cation's usual distance to its three nearest anions, and their means are over the cations. The mean bond length averages each kind of bond's median. The formation energy is from the elements' crystals and molecules, whose runs had their own cutoff and k-meshes, with no correction. The electrons' responses are plain r²SCAN's. ε∞ is from our DFT code, by perturbation theory on a 3×3×3 mesh, with the cells as VASP had relaxed them. The ions' part of κ is VASP's, with Born charges from a finite field at one k-point. The spectrum is VASP's, of independent electrons on a 3×3×3 mesh, with the empty bands raised by HSE06's shift. Tauc's line is fitted where α is 30,000 to 200,000 per cm, and no gap is given where it ends well below the cells' lowest transitions. The index is at 633 nm, from our DFT code's ε∞, with that spectrum's dispersion.", "check_against_measurements": {"summary": "Against measurements on dense films and bulk glasses of oxides and oxynitrides, this method's mean error, and its root-mean-square error in a change, were: density 1% low and 5% (45 cases); Young's modulus 18% low and 21% (29 cases); index 1% high and 3% (34 cases); dielectric constant κ 3% low and 37% (76 cases); Tauc gap 13% low and 23% (31 cases, and 1 with no value). Over amorphous materials of all sorts, they were 1% high and 2% for 50 bond lengths, and 1% high and 13% for 53 coordination numbers. No formation energy or thermal conductivity was compared. Those cases had ε∞ from VASP's finite field at one k-point, so the index and κ with our DFT code's ε∞ haven't been compared with measurements.", "properties": {"density": {"bar": "met", "least_change_taken_as_resolved": "12%"}, "Young's modulus": {"bar": "missed, with an error in a change of 21% (23% among films), against a bar of 11% and 64% for predicting no change", "least_change_taken_as_resolved": "26%"}, "refractive index": {"bar": "missed, with an error in a change of 4.1% among films, against a bar of 3.5% and 19% for predicting no change", "least_change_taken_as_resolved": "7%"}, "dielectric constant κ": {"bar": "missed, with an error in a change of 37% (45% among films), against a bar of 15% and 90% for predicting no change", "least_change_taken_as_resolved": "57%"}, "mean bond length": {"bar": "missed, with an error in a change of 2.7% among films, against a bar of 2% and 22% for predicting no change", "least_change_taken_as_resolved": "4%"}, "mean coordination number": {"bar": "missed, with an error in a change of 13% (15% among films), against a bar of 10% and 69% for predicting no change", "least_change_taken_as_resolved": "17%"}}}, "atoms_in_the_cell": {"In": 10, "O": 55, "Zn": 28, "Zr": 6}, "density_g_per_cm3": 5.833, "youngs_modulus_gpa": 97.738, "mean_coordination": 4.659, "mean_bond_length_angstrom": 2.051, "formation_energy_ev_per_atom": -1.961, "static_dielectric_constant": 15.533, "refractive_index": 2.123, "bulk_modulus_gpa": 102.672, "shear_modulus_gpa": 36.433, "electronic_dielectric_constant": 4.296, "hse06_gap_between_levels_at_gamma_ev": 2.547, "failures": [], "structure_from_the_learned_potential": {"cubic_cell_side_angstrom": 10.808, "positions_angstrom": {"In": [[0.288, 7.051, 2.83], [5.245, 3.269, 3.506], [9.942, 6.577, 8.271], [2.835, 7.374, 5.09], [7.793, 8.726, 10.244], [5.384, 9.806, 4.856], [3.674, 5.747, 2.083], [10.553, 1.001, 1.636], [1.708, 3.488, 8.653], [7.238, 2.982, 0.31]], "O": [[10.694, 2.992, 4.429], [2.251, 6.457, 3.333], [9.225, 7.877, 6.807], [3.576, 9.231, 3.942], [4.279, 7.1, 8.93], [5.64, 1.027, 4.503], [8.046, 0.128, 5.884], [8.526, 4.035, 9.629], [7.808, 2.73, 3.845], [8.257, 10.369, 8.929], [3.668, 10.391, 0.773], [10.798, 10.419, 7.928], [1.444, 0.887, 2.946], [0.001, 0.398, 5.33], [7.309, 7.711, 1.316], [10.768, 2.227, 8.496], [10.066, 4.88, 7.05], [9.405, 9.26, 0.801], [8.401, 4.54, 1.599], [1.618, 8.748, 5.963], [4.968, 3.536, 5.564], [0.533, 0.109, 10.742], [0.666, 3.076, 1.361], [2.844, 2.229, 10.023], [6.036, 4.829, 10.684], [3.206, 3.551, 2.739], [5.861, 2.276, 1.794], [6.255, 5.551, 7.521], [8.077, 2.76, 6.538], [6.02, 1.619, 10.035], [6.592, 8.449, 3.846], [9.364, 7.976, 3.628], [1.791, 2.916, 6.581], [7.704, 5.546, 4.806], [5.367, 9.246, 6.854], [4.348, 7.615, 1.259], [10.402, 5.616, 4.257], [5.108, 1.209, 7.544], [3.776, 4.088, 8.324], [8.34, 6.897, 9.524], [6.602, 10.342, 1.894], [2.811, 0.48, 5.952], [9.182, 2.039, 0.396], [2.937, 5.132, 0.241], [5.584, 5.332, 2.838], [4.712, 6.674, 5.591], [5.793, 9.422, 9.953], [9.056, 0.353, 3.082], [10.781, 5.987, 1.109], [0.582, 7.718, 9.146], [0.463, 4.887, 9.56], [2.204, 5.608, 6.156], [1.033, 9.018, 2.986], [2.863, 9.838, 8.87], [2.034, 8.19, 0.382]], "Zn": [[4.399, 5.339, 9.725], [1.252, 8.979, 7.828], [6.918, 5.84, 1.352], [2.768, 9.09, 2.042], [3.873, 10.39, 7.34], [8.787, 4.436, 3.549], [1.463, 2.784, 3.257], [4.111, 5.025, 6.609], [2.368, 0.38, 10.324], [6.158, 6.575, 4.3], [4.611, 2.466, 9.032], [0.3, 8.959, 10.701], [7.01, 1.124, 2.974], [7.058, 4.392, 6.214], [1.412, 6.39, 10.549], [2.605, 3.254, 0.846], [9.24, 3.284, 8.004], [3.672, 2.182, 6.08], [6.407, 0.124, 8.753], [9.101, 9.781, 7.096], [0.837, 1.111, 6.979], [5.312, 0.564, 0.762], [9.909, 0.667, 9.435], [5.474, 7.372, 7.342], [6.569, 1.461, 6.237], [9.038, 6.925, 5.217], [7.178, 5.419, 9.177], [5.674, 8.613, 2.065]], "Zr": [[0.611, 4.531, 5.657], [1.595, 10.296, 4.48], [8.366, 9.189, 2.521], [10.069, 4.209, 0.37], [9.155, 1.508, 4.897], [3.918, 8.586, 10.2]]}}, "structure_relaxed_by_dft": {"cubic_cell_side_angstrom": 10.785, "positions_angstrom": {"In": [[0.284, 7.035, 2.815], [5.258, 3.248, 3.506], [9.916, 6.539, 8.277], [2.831, 7.36, 5.062], [7.784, 8.719, 10.244], [5.389, 9.809, 4.841], [3.67, 5.713, 2.07], [10.538, 0.999, 1.642], [1.711, 3.485, 8.647], [7.22, 2.972, 0.292]], "O": [[10.683, 2.975, 4.434], [2.242, 6.422, 3.318], [9.224, 7.855, 6.814], [3.581, 9.214, 3.931], [4.243, 7.076, 8.88], [5.631, 1.048, 4.458], [8.0, 0.115, 5.854], [8.502, 4.03, 9.599], [7.787, 2.741, 3.837], [8.231, 10.344, 8.916], [3.661, 10.354, 0.767], [10.765, 10.394, 7.92], [1.457, 0.881, 2.942], [10.773, 0.4, 5.332], [7.307, 7.699, 1.329], [10.756, 2.222, 8.501], [10.018, 4.865, 7.017], [9.393, 9.247, 0.819], [8.381, 4.524, 1.576], [1.62, 8.73, 5.955], [4.98, 3.537, 5.559], [0.534, 0.105, 10.733], [0.665, 3.064, 1.358], [2.847, 2.208, 9.992], [6.011, 4.807, 10.666], [3.215, 3.536, 2.735], [5.851, 2.273, 1.776], [6.234, 5.544, 7.498], [8.054, 2.739, 6.525], [6.017, 1.608, 9.996], [6.588, 8.449, 3.833], [9.358, 7.97, 3.653], [1.778, 2.917, 6.574], [7.686, 5.541, 4.793], [5.387, 9.257, 6.848], [4.366, 7.557, 1.23], [10.375, 5.591, 4.23], [5.076, 1.211, 7.512], [3.768, 4.071, 8.296], [8.311, 6.89, 9.511], [6.595, 10.317, 1.869], [2.798, 0.488, 5.942], [9.157, 2.02, 0.391], [2.918, 5.097, 0.23], [5.576, 5.307, 2.839], [4.709, 6.69, 5.575], [5.777, 9.375, 9.921], [9.038, 0.371, 3.081], [10.742, 5.98, 1.093], [0.576, 7.694, 9.14], [0.446, 4.888, 9.514], [2.208, 5.611, 6.158], [1.028, 8.994, 2.997], [2.849, 9.803, 8.849], [2.034, 8.164, 0.405]], "Zn": [[4.382, 5.326, 9.699], [1.236, 8.947, 7.816], [6.9, 5.836, 1.351], [2.76, 9.084, 2.048], [3.847, 10.355, 7.316], [8.766, 4.445, 3.521], [1.474, 2.783, 3.268], [4.131, 5.041, 6.606], [2.357, 0.366, 10.285], [6.149, 6.575, 4.279], [4.615, 2.467, 9.01], [0.3, 8.936, 10.69], [7.032, 1.13, 2.927], [7.037, 4.378, 6.185], [1.415, 6.376, 10.523], [2.608, 3.212, 0.849], [9.223, 3.259, 7.984], [3.651, 2.208, 6.097], [6.373, 0.097, 8.716], [9.068, 9.763, 7.083], [0.835, 1.108, 6.983], [5.281, 0.583, 0.765], [9.874, 0.667, 9.438], [5.477, 7.379, 7.323], [6.528, 1.471, 6.214], [9.021, 6.904, 5.226], [7.148, 5.416, 9.16], [5.65, 8.604, 2.051]], "Zr": [[0.614, 4.534, 5.647], [1.582, 10.282, 4.482], [8.348, 9.169, 2.542], [10.048, 4.197, 0.356], [9.128, 1.519, 4.903], [3.909, 8.551, 10.177]]}}, "run_times": ["melt and quench on the learned potential PET-MAD-S 1.6, 6 runs (99 to 104 atoms): 2,158 to 5,871 s each on 16 vCPUs (AMD EPYC, Intel Xeon).", "r²SCAN response to a field in our DFT code, 4 runs (99 to 104 atoms): 26 to 29 s each on one H100."]}